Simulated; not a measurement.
{"formula": "BaCr2S4", "space_group": "Pmmn", "property": "altermagnetism and spin splitting", "method": {"name": "r²SCAN", "program": "dft", "known_error": "Its classing of a given order agreed with a second analysis for all 137 antiferromagnets in our tests, and r²SCAN overstated the largest splitting by 40% in the one metal that we set against photoemission (Yang et al., arXiv:2405.12575)."}, "notes": ["These values belong to the calculated collinear order, which may well not be the real one, and another order would have others.", "A mean splitting is over a k-mesh with points where symmetry allows no splitting, which in our tests made it typically 5% too low, and can hide most of a small one.", "The remaining notes are on the crystal's structure and ground state.", "r²SCAN can choose the wrong magnetic order, or give one to a crystal that really has none."], "caution": "The crystal's structure or ground state is in some doubt; see the notes after the results.", "values": {"is_altermagnet": true, "largest_spin_moment_within_a_sphere_μB": 2.79, "wave_type": "d", "mean_splitting_in_the_top_1_eV_of_filled_states_eV": 0.005, "mean_splitting_in_the_bottom_1_eV_of_empty_states_eV": 0.006, "largest_splitting_in_those_filled_states_eV": 0.046, "is_clearly_below_other_sorts_of_order": false, "best_other_order_less_best_altermagnet_meV_per_magnetic_atom": 0.2}, "structure": {"origin_choice": 2, "cell": {"a": 7.128, "b": 14.455, "c": 6.19}, "sites": [["Ba", "2a", 0.25, 0.25, 0.1391], ["Ba", "2b", 0.25, 0.75, 0.4689], ["Cr", "4c", 0, 0, 0], ["Cr", "4e", 0.25, 0.0019, 0.4971], ["S", "4e", 0.25, 0.0891, 0.826], ["S", "4e", 0.25, 0.5875, 0.1615], ["S", "8g", 0.001, 0.5905, 0.6662]], "relaxed_in": "r²SCAN", "starting_structure": "a guess, made by putting other elements into another crystal's structure, and relaxing or resizing it with learned potentials"}, "ground_state": {"method": "r²SCAN", "program": "dft", "energy_above_hull_meV_per_atom": 0, "magnetic_order": "antiferromagnetic", "kind_of_order_is_decided_in_this_method": false}, "notes_on_the_results": {"notes": ["In the calculated order, spins are parallel out to 7.14 Å, and opposed in 1/3 of the Cr2–Cr2 pairs at 7.17 Å and in all of the Cr1–Cr1 pairs at 7.23 Å. An element's sites are numbered as they come in the structure. The real crystal's pattern can be another.", "It is an altermagnet, of d-wave type. No translation or inversion takes one spin's atoms to the other's, but a twofold rotation does. So the two spins' bands are split, with a sign that changes across two surfaces through Γ. Of the orders that were searched, the best that isn't an altermagnet lies within 0.5 meV per Cr of it, which is too close to rank. An order that alternates from cell to cell is no altermagnet. For each of the 7 distinct ways to double the cell, the one that is most like this order was also run, with no atom moved from this order's own relaxed structure. The lowest of those, which alternates across the (010) planes, lies within 0.5 meV per Cr of it, which is too close to rank. The energy that is given for the best other order counts the lowest of the doubled cells too.", "The splittings leave out spin–orbit coupling, and are between each band and the same band of the other spin at its k-point. The largest splitting found in the top 1 eV of the filled states is 0.046 eV, between −0.96 and −0.91 eV from the valence top, at a point near k = (0.4, 0.25, 0.25). Bands are paired in order of energy, which understates a splitting where they cross. Here k is in the reciprocal axes of the conventional cell.", "The remaining notes are on the crystal's structure and ground state.", "The magnetic order is undecided, since the lowest states are too close to rank with confidence.", "The gap depends on the order: in r²SCAN and on the same k-points, another state, with a net moment of 6.0 μB per formula unit, has a gap that is 0.25 eV narrower.", "Without a U, the gap in r²SCAN of a compound with moments on an open d shell can be several times too narrow."]}, "run_times": {"this_property": ["r²SCAN single point, 8 runs (spin-polarised): from 21 s (28 atoms, 32 k-points) to 42 s (56 atoms, 16 k-points) on 16 vCPUs (AMD EPYC), summing to 4.0 min."]}}